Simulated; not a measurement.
{"formula": "Sc3CoRu2Sn3", "space_group": "P-62m", "property": "magnetic ordering temperature, exchange couplings and magnons", "method": {"name": "r²SCAN linear response, with a classical Monte Carlo", "program": "The DFT code and UppASD 6.0.2"}, "notes": ["The spins are turned slightly, with all the electrons free to relax, and the energy is mapped on E = −Σ J e·e over pairs of unit vectors, so a positive J favours parallel spins.", "The Curie–Weiss temperature is much rougher than an ordering temperature, and can have the wrong sign where couplings compete.", "A coupling's neighbours are the number of such pairs that an atom of its first site has, on average.", "The values leave out spin–orbit coupling.", "The remaining notes are on the crystal's structure and ground state.", "r²SCAN puts the magnetic metals Cr, Fe and Co too low in energy beside many of their compounds, so one that has been made can seem unstable, most of all where that element is among its competing phases.", "r²SCAN can give a metal moments that are too large, or that the real one lacks, and can choose the wrong order."], "caution": "Some of these results are doubtful; see the notes after them.", "values": {"curie_temperature_K": null, "mean_field_temperature_K": 303, "curie_weiss_temperature_K": 303, "model_keeps_the_order": true, "magnon_bandwidth_meV": 276, "spin_wave_stiffness_meV_Å2": 170, "exchange_stiffness_pJ_per_m": 0.43, "mean_spins_with_what_they_induce_μB": {"Co": 1.02}, "chief_couplings": [{"pair": "Co–Co", "distance_Å": 3.36, "neighbours": 2, "J_meV": 32.6}, {"pair": "Co–Co", "distance_Å": 6.73, "neighbours": 2, "J_meV": 2.9}, {"pair": "Co–Co", "distance_Å": 8.2, "neighbours": 12, "J_meV": 0.42}]}, "structure": {"cell": {"a": 7.478, "c": 3.363}, "sites": [["Sc", "3f", 0.3932, 0, 0], ["Co", "1a", 0, 0, 0], ["Ru", "2d", "1/3", "2/3", 0.5], ["Sn", "3g", 0.7309, 0, 0.5]], "relaxed_in": "r²SCAN", "starting_structure": "a calculated one from the Alexandria database"}, "ground_state": {"method": "r²SCAN", "program": "dft", "energy_above_hull_meV_per_atom": 70, "magnetic_order": "ferromagnetic"}, "notes_on_the_results": {"notes": ["In this calculation it is a metal.", "All of one atom's couplings add up to: Co +78.3 meV. The model fades them out between 12 and 24 Å, and each sum is of the faded ones, though the chief couplings are given whole.", "In the model this order is stable against every small turn, so no spiral, canting or other order lies lower.", "In a classical Monte Carlo (UppASD) it orders at 112 K, against 303 K in mean field. Its couplings of over a twentieth of the strongest join the spins only into chains. The Monte Carlo's figure then rests on what little holds the order together, and on the shape of the sample that was simulated, so it isn't given as a value. Whether and where the real crystal orders would also depend on quantum fluctuations and on the anisotropy, which is left out.", "The magnons are from linear spin-wave theory without anisotropy. Their stiffness is the geometric mean of three principal values that run from 61 to 1300 meV Å². The higher magnons would be broadened by the electrons' spin flips. The model holds these small moments at a fixed size, so its magnons may be far off.", "The response is on a k-mesh of 735 points, with a smearing of 0.1 eV.", "A metal's distant couplings converge slowly. In our test on 142 metals of up to 16 atoms, by the force theorem, a k-mesh 1.5 times as fine, with the couplings faded out by 36 Å, changed the mean-field temperature by a median 1%. It changed those stiffnesses and magnon speeds that we would give as values by a median 3%, and one in ten by over 14%, and it reversed the order's stability against small turns in 9 of the metals."]}, "run_times": {"this_property": ["r²SCAN single point (9 atoms, 128 k-points, spin-polarised, light settings): 12 s on 4 vCPUs (AMD EPYC).", "r²SCAN single point with exchange couplings (9 atoms, 735 k-points, spin-polarised): 6.0 min on 8 vCPUs (Intel Xeon).", "UppASD, classical Heisenberg Monte Carlo temperature scan with the model's ground state and spin waves (1 spin and 187 couplings per cell, supercells of some thousands of spins): 2.2 min on 2 vCPUs (Intel Xeon).", "Together these used 53 vCPU-minutes."]}}